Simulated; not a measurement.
{"molecule": "GeCl3(NiPr2)", "what": "The cross section and rate for the ionisation of trichloro(diisopropylamino)germane by electrons, with its polarisability, in the gas", "formula": "C6H14Cl3GeN", "ligands": {"NiPr2": "diisopropylamido"}, "about": "Each species is calculated as one molecule in vacuum, in its lowest form found. Molecules are chosen to fill series, and some have never been made.", "series": ["The ions of MCl3(NiPr2), in the gas", "The ions of Ge(NiPr2)X3, in the gas", "The ions of GeCl3X, in the gas"], "method": {"structure": "The lowest form found of the neutral, a singlet, from starts that the learned potential OrbMol-v2 proposed. It was relaxed in ωB97X-D3(BJ), in PySCF.", "cross_section": "The binary-encounter-Bethe (BEB) model of Kim and Rudd (Phys. Rev. A 50, 3954), a formula with no fitted constant, on the binding and kinetic energies of Hartree–Fock orbitals from PySCF 2.15.1. Those are in def2-TZVP. The level with the largest share (98%) of the orbital that ωB97X-D3(BJ)'s ion lacks is moved to ωB97M-V's vertical ionisation energy, as is any that lies above that, and the others keep Hartree–Fock's energies, which are often too deep. The rates depend strongly on those levels, so they're rougher than the peak. It's the total over all the ions that a collision gives, but leaves out excitation followed by autoionisation. Orbitals of like energies are listed together. Atoms beyond Ne have that basis uncontracted, and SBKJC core potentials, after Huo and Kim (Chem. Phys. Lett. 319, 576). Ionisation from those cores is left out.", "on_G₀W₀'s_levels": "The same sum, on ωB97X-D3(BJ)'s orbitals in that basis, with their binding energies from PySCF's G₀W₀ (density-fitted, by analytic continuation), and with no level moved. Each estimates a band of the photoelectron spectrum, without spin–orbit coupling, though beyond about 20 eV a real band often breaks up into satellites. Levels that DFT puts deeper than 40 eV only keep DFT's energies, and are marked so. A level's make-up is Löwdin's, in the free atoms' orbitals.", "dipole_and_polarisability": "ωB97M-V without its VV10 term, in PySCF, with all electrons in x2c-TZVPPall and diffuse functions. The polarisability is the electronic part alone, from the dipole in small static fields."}, "checks_against_measurements": ["On 13 measured peak cross sections of main-group molecules (etchants, CO2 and halides of Si, Ga, Ge and Sn), BEB on Hartree–Fock's levels is off by a mean of 1.54 Å² (20.6%), and it misses the limits that were set beforehand (20% in values, 50% in their differences, and 85% of those with the right sign). Its mean signed error is -9.8%, and its largest is 3.71 Å². Its differences between related molecules are 38% off, and 10 of the 11 that are clearly not zero have the right sign. On those 13, BEB on G₀W₀'s levels is off by 22.7%, and misses the limits too. On 7 more (alcohols, oxides of nitrogen and C2H2), which are too few to judge, the two are off by 12.5% and 20.6%, or 16.1% and 19.5% with a rough value for SiMe4.", "The rates, and the cross sections away from the peak, aren't checked.", "On 240 measured photoelectron bands up to 20 eV, of 50 small closed-shell molecules with no metal (matched in order), G₀W₀ is off by a mean of 0.24 eV (1.6%) and at most 1.0 eV, which passes the limit of 3% that was set beforehand. On 58 measured first bands of closed shells, many with heavy atoms, G₀W₀ is off by a mean of 0.15 eV (1.3%) and at most 0.5 eV, which passes the limit of 3% that was set beforehand. Radicals' aren't checked.", "On 16 measured polarisabilities (of hydrides, halides, three metallocenes and OsO4), ωB97M-V is off by a mean of 0.31 Å³ (3.6%), which passes the limit of 6% that was set beforehand, as do its trends. It had no case like this one, so this counts as unchecked."], "vertical_ionisation_energy_eV": {"ωB97M-V": 8.63, "PBE0-D3(BJ)": 8.43, "r²SCAN-D4": 8.31, "B2GP-PLYP-D3(BJ)": 8.61}, "Hartree–Fock_orbitals_[binding_eV,kinetic_eV,electrons]": [[10.3, 45.1, 2, "moved to the ionisation energy"], [12.2, 32.3, 2], [12.5, 24.9, 4], [12.7, 26.5, 2], [13.0, 28.5, 2], [13.2, 23.9, 2], [13.4, 32.8, 2], [13.5, 27.5, 4], [14.0, 31.4, 4], [14.6, 25.1, 2], [14.9, 26.8, 4], [15.1, 23.5, 4], [15.5, 28.1, 2], [16.0, 26.6, 2], [16.6, 27.8, 4], [17.3, 27.2, 2], [18.2, 25.5, 2], [19.2, 27.1, 2], [21.4, 31.5, 2], [22.7, 34.5, 2], [25.7, 34.9, 4], [27.3, 39.0, 2], [29.2, 35.0, 2], [29.6, 15.4, 4], [30.7, 13.9, 2], [33.4, 42.5, 2], [305.9, 435.9, 12], [423.6, 601.9, 2]], "BEB_cross_section_Å²": {"10 eV": 0.207, "12 eV": 0.511, "15 eV": 2.54, "20 eV": 9.02, "30 eV": 18.6, "50 eV": 26.9, "70 eV": 28.7, "100 eV": 28.0, "200 eV": 22.1, "500 eV": 12.9, "1000 eV": 7.77}, "its_peak": {"eV": 75, "Å²": 28.8}, "BEB_rate_coefficient_for_Maxwellian_electrons_m³_per_s": {"kT = 2 eV": {"value": 4.7e-16, "with_the_methods'_highest_and_lowest_ionisation_energies": [4.7e-16, 5.2e-16]}, "kT = 3 eV": {"value": 4.2e-15, "with_the_methods'_highest_and_lowest_ionisation_energies": [4.2e-15, 4.5e-15]}, "kT = 5 eV": {"value": 3.1e-14, "with_the_methods'_highest_and_lowest_ionisation_energies": [3.1e-14, 3.2e-14]}, "kT = 10 eV": {"value": 1.8e-13, "with_the_methods'_highest_and_lowest_ionisation_energies": [1.8e-13, 1.8e-13]}}, "on_G₀W₀'s_levels": {"G₀W₀_levels_[binding_eV,kinetic_eV,electrons,make-up]": [[9.0, 46.2, 2, "66% N 2p"], [11.4, 32.6, 2, "40% Cl 3p, 28% C 2p"], [11.6, 25.4, 4, "94% Cl 3p"], [11.8, 27.1, 2, "80% Cl 3p"], [12.1, 28.8, 2, "53% Cl 3p, 25% C 2p"], [12.4, 25.4, 4, "74% Cl 3p"], [12.5, 33.4, 2, "67% C 2p, 23% H 1s"], [12.7, 28.4, 2, "44% Cl 3p, 32% C 2p"], [13.1, 32.1, 4, "53% C 2p, 29% H 1s"], [13.9, 27.5, 6, "46% C 2p, 30% H 1s"], [14.1, 22.9, 4, "58% Cl 3p"], [14.5, 28.6, 2, "67% C 2p, 25% H 1s"], [14.9, 27.4, 2, "48% C 2p, 25% H 1s"], [15.3, 28.1, 4, "58% C 2p, 22% H 1s"], [15.9, 28.2, 2, "52% C 2p"], [16.8, 26.6, 2, "53% C 2p"], [17.6, 28.8, 2, "29% C 2p, 20% Cl 3p"], [19.2, 30.5, 2, "19% N 2p"], [20.3, 34.6, 2, "27% C 2s, 26% H 1s"], [22.6, 35.8, 4, "48% C 2s, 33% H 1s"], [23.7, 39.8, 2, "38% C 2s, 21% H 1s"], [24.9, 15.3, 4, "84% Cl 3s"], [25.2, 36.3, 2, "58% C 2s"], [26.0, 14.7, 2, "71% Cl 3s"], [28.3, 41.9, 2, "37% N 2s, 28% C 2s"], [280.0, 435.5, 12, "99% C 1s", "DFT's"], [392.5, 601.4, 2, "100% N 1s", "DFT's"]], "BEB_cross_section_Å²": {"10 eV": 0.138, "12 eV": 0.563, "15 eV": 3.88, "20 eV": 11.5, "30 eV": 22.4, "50 eV": 31.0, "70 eV": 32.6, "100 eV": 31.4, "200 eV": 24.5, "500 eV": 14.1, "1000 eV": 8.51}, "its_peak": {"eV": 72, "Å²": 32.6}, "BEB_rate_coefficient_for_Maxwellian_electrons_m³_per_s": {"kT = 2 eV": 5.9e-16, "kT = 3 eV": 5.5e-15, "kT = 5 eV": 4e-14, "kT = 10 eV": 2.2e-13}, "agreement": "Its first level, at 8.97 eV, is 4% above ωB97M-V's vertical ionisation energy. Its peak is 13% above that on Hartree–Fock's levels, and its rate at kT = 3 eV is 30% above theirs."}, "in_ωB97M-V": {"dipole_moment_D": 3.19, "mean_polarisability_Å³": 22.4}, "atoms_in_ωB97X-D3(BJ)_Å": "Ge 0.000 0.000 0.000; Cl -1.078 -0.080 -1.848; Cl -0.245 1.989 0.715; Cl -1.032 -1.281 1.345; C 1.429 -2.720 -0.966; C 2.266 -1.752 -0.125; C 2.469 -2.247 1.308; N 1.743 -0.372 -0.150; C 2.571 0.659 -0.809; C 3.867 0.895 -0.031; C 2.823 0.361 -2.290; H 0.420 -2.853 -0.544; H 1.323 -2.353 -1.997; H 1.903 -3.714 -0.995; H 3.260 -1.698 -0.595; H 1.510 -2.332 1.839; H 3.108 -1.547 1.867; H 2.950 -3.238 1.311; H 1.995 1.596 -0.757; H 4.511 0.001 -0.035; H 3.645 1.156 1.014; H 4.441 1.718 -0.484; H 1.873 0.232 -2.830; H 3.376 1.191 -2.758; H 3.424 -0.553 -2.425", "run_times": ["ωB97X-D3(BJ) relaxations of a neutral species, with its vibrations, and its single points in four functionals and with spin–orbit coupling, and its ions at that structure, its Hartree–Fock orbitals and its dipole in small fields, in PySCF (25 atoms): 1,370 s on 16 vCPUs (AMD EPYC).", "ωB97X-D3(BJ) single points of a neutral and its cation, with the neutral's Hartree–Fock orbitals and G0W0 levels, in PySCF (25 atoms): 535 s on 16 vCPUs (AMD EPYC)."]}